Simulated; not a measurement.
{"series": "A molecule breaks one of a surface atom's bonds (the etchant: HF; the surface: β-Si₃N₄(0001) with 6.0 NH₂ and 6.0 NH per nm²; the site: 1; the bond: to NH₂; the atom's end groups: (NH₂); the atom's bonds to the solid: 3; the reacting element: Zr)", "what_changes": "the proton's relay", "about": "These values are gathered from the members' own records, and the series may have further members that aren't given here. A pair of members is compared in the methods that have both. The methods disagree on it if two put it in opposite orders, each by more than any stated margin, and it's otherwise too close to tell if one is within that margin. Signs are counted likewise. A percentage is null where the mean size is within the margin. Agreement between methods doesn't show that they're right.", "quantities": [{"quantity": "the reaction energy, in eV", "methods_and_checks": ["Plane-wave PAW DFT on slabs in VASP 6.6.1, with no zero-point terms. A learned potential proposed the structures, r²SCAN+rVV10 converged them, and any other method is a single point on those. Where 17 saddles from the same search were set against experiments, mostly for small molecules on silicon and metals, r²SCAN+rVV10's energy from the gas was off by 0.38 eV on average (70% of their mean size), and too low in 16. Against seven measured activation energies of eliminations from silanes, halodisilanes and germanes in the gas, r²SCAN+rVV10 with zero-point terms was off by 0.18 eV on average (8%), and missed our mark on the changes between like reactions (0.28 eV off, or about 100% of their mean size). On those molecules ωB97M-V (7%) and CCSD(T) (5%) met our marks. The highest step of one atom's removal didn't predict the measured activation energies of eight whole etches of Si and SiO₂, and missed our mark. Three of those, all by halogens or their atoms, had a stage for which no path to a stable product was found, and the other five were off by 0.8 eV on average (about 80%). These checks, and any counts of repeated searches, are from calculations in our DFT code, another code. The quickest 26 of 28 steps that were searched afresh in both codes had the same sort of outcome, though in one a search found only a part of the path. Their r²SCAN+rVV10 barriers and other energies differed by a mean 0.018 eV (under 2%), and by at most 0.05 eV but for two reaction energies (0.13 and 0.28 eV), whose searches probably found different products. The other 2 weren't compared. RPBE has no dispersion term, so can put a state that dispersion binds, as it does a large adsorbed molecule, far too high. The methods' agreement is therefore also counted without it. A value “on a cluster” is a hybrid's on the slab, corrected to the named method on a cluster that is cut from it, and so isn't independent of that hybrid's. A relay comes back unchanged, so it can't change this energy. Any differences here only show which forms of the surface and the product each case's search found."], "members": [{"member": "H₂O", "note": "Its own record lists a doubt. In its adsorbed complex a proton is shared or has passed to a base.", "r²SCAN+rVV10": -1.42, "HSE06-D3(BJ)": -1.34, "rev-vdW-DF2": -1.38, "RPBE": -1.52, "ωB97M-V on a cluster": -1.37}, {"member": "none", "note": "Its own record lists a doubt.", "r²SCAN+rVV10": -1.42, "HSE06-D3(BJ)": -1.34, "rev-vdW-DF2": -1.38, "RPBE": -1.52, "ωB97M-V on a cluster": -1.38}], "agreement": {"margin": 0.03, "all methods but RPBE and ωB97M-V on a cluster": {"on_each_member's_sign": {"agree": 2, "disagree": 0}, "on_each_pair's_order": {"agree": 0, "disagree": 0, "too_close_to_tell": 1}}, "all methods": {"on_each_member's_sign": {"agree": 2, "disagree": 0}, "on_each_pair's_order": {"agree": 0, "disagree": 0, "too_close_to_tell": 1}}, "HSE06-D3(BJ) against r²SCAN+rVV10": {"on_each_member's_sign": {"agree": 2, "disagree": 0}, "on_each_pair's_order": {"agree": 0, "disagree": 0, "too_close_to_tell": 1}, "mean_difference": 0.08, "mean_absolute_difference_as_percent_of_the_mean_size": 5.6, "mean_absolute_difference_in_changes_between_members_as_percent_of_their_mean_size": null}, "rev-vdW-DF2 against r²SCAN+rVV10": {"on_each_member's_sign": {"agree": 2, "disagree": 0}, "on_each_pair's_order": {"agree": 0, "disagree": 0, "too_close_to_tell": 1}, "mean_difference": 0.04, "mean_absolute_difference_as_percent_of_the_mean_size": 2.8, "mean_absolute_difference_in_changes_between_members_as_percent_of_their_mean_size": null}, "RPBE against r²SCAN+rVV10": {"on_each_member's_sign": {"agree": 2, "disagree": 0}, "on_each_pair's_order": {"agree": 0, "disagree": 0, "too_close_to_tell": 1}, "mean_difference": -0.1, "mean_absolute_difference_as_percent_of_the_mean_size": 7.0, "mean_absolute_difference_in_changes_between_members_as_percent_of_their_mean_size": null}, "ωB97M-V on a cluster against r²SCAN+rVV10": {"on_each_member's_sign": {"agree": 2, "disagree": 0}, "on_each_pair's_order": {"agree": 0, "disagree": 0, "too_close_to_tell": 1}, "mean_difference": 0.045, "mean_absolute_difference_as_percent_of_the_mean_size": 3.2, "mean_absolute_difference_in_changes_between_members_as_percent_of_their_mean_size": null}}}]}